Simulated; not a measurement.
{"material": "amorphous Ti₅₀Al₂₀Te₃₀ oxide", "family": "optical oxide films and glasses", "design": {"base": "Ti", "second": "Al", "second_percent": 20, "third": "Te", "third_percent": 30, "fourth": null, "fourth_percent": 0}, "nominal_atomic_percent": {"Al": 6.9, "O": 65.52, "Te": 10.34, "Ti": 17.24}, "method": "The learned potential PET-MAD-S 1.6 cooled 6 melts of about 98 atoms (starting temperature 3200 to 3600 K) at 69 to 80 K/ps, with its pressure corrected to DFT's, to 45% of their starting temperature, and then to 300 K in a few ps. r²SCAN+rVV10 then relaxed each glass's atoms and volume at 0 K. Springs kept the hot anions from pairing. So fast a quench leaves more disorder than a real glass has, and the composition may really crystallise or unmix. VASP then calculated the cells in r²SCAN+rVV10 at one k-point, without spin. A learned potential proposes how the ions follow a strain or a field, and directions in which it slides are pinned. That can leave one cell's modulus a fifth too high. The moduli are Voigt's averages, an upper bound. Neighbours are counted within 1.32 times the cation's usual distance to its three nearest anions, and their means are over the cations. The mean bond length averages each kind of bond's median. The formation energy is from the elements' crystals and molecules, with no correction. The electrons' responses are plain r²SCAN's. The spectrum is of independent electrons on a finer mesh, with the empty bands raised by HSE06's shift. Tauc's line is fitted where α is 30,000 to 200,000 per cm, and no gap is given where it ends well below the cells' lowest transitions. The index is at 633 nm, from ε∞ in a finite field, with that spectrum's dispersion.", "check_against_measurements": {"summary": "Against measurements on dense films and bulk glasses of oxides and oxynitrides, this method's mean error, and its root-mean-square error in a change, were: density 1% low and 5% (45 cases); Young's modulus 18% low and 21% (29 cases); index 1% high and 3% (34 cases); dielectric constant κ 3% low and 37% (76 cases); Tauc gap 13% low and 23% (31 cases, and 1 with no value). Over amorphous materials of all sorts, they were 1% high and 2% for 50 bond lengths, and 1% high and 13% for 53 coordination numbers. No formation energy or thermal conductivity was compared.", "properties": {"density": {"bar": "met", "least_change_taken_as_resolved": "12%"}, "Young's modulus": {"bar": "missed, with an error in a change of 21% (23% among films), against a bar of 11% and 64% for predicting no change", "least_change_taken_as_resolved": "26%"}, "refractive index": {"bar": "missed, with an error in a change of 4.1% among films, against a bar of 3.5% and 19% for predicting no change", "least_change_taken_as_resolved": "7%"}, "dielectric constant κ": {"bar": "missed, with an error in a change of 37% (45% among films), against a bar of 15% and 90% for predicting no change", "least_change_taken_as_resolved": "57%"}, "Tauc gap": {"bar": "missed, with an error in a change of 23%, against a bar of 9% and 39% for predicting no change", "least_change_taken_as_resolved": "26%"}, "mean bond length": {"bar": "missed, with an error in a change of 2.7% among films, against a bar of 2% and 22% for predicting no change", "least_change_taken_as_resolved": "4%"}, "mean coordination number": {"bar": "missed, with an error in a change of 13% (15% among films), against a bar of 10% and 69% for predicting no change", "least_change_taken_as_resolved": "17%"}}}, "density_g_per_cm3": {"mean": 4.314, "standard_error": 0.03, "cells": 6}, "youngs_modulus_gpa": {"mean": 86.785, "standard_error": 3.854, "cells": 6}, "refractive_index": {"mean": 2.166, "standard_error": 0.009, "cells": 4}, "static_dielectric_constant": {"mean": 20.667, "standard_error": 1.961, "cells": 4}, "tauc_gap_ev": {"mean": 3.884, "standard_error": 0.021, "cells": 4}, "mean_coordination": {"mean": 4.828, "standard_error": 0.044, "cells": 6}, "mean_bond_length_angstrom": {"mean": 1.905, "standard_error": 0.004, "cells": 6}, "formation_energy_ev_per_atom": {"mean": -2.593, "standard_error": 0.011, "cells": 6}, "neighbours": {"Al": {"O": {"number": 4.7, "median_distance_angstrom": 1.816}}, "O": {"Al": {"number": 0.487, "median_distance_angstrom": 1.816}, "Te": {"number": 0.627, "median_distance_angstrom": 1.93}, "Ti": {"number": 1.425, "median_distance_angstrom": 1.924}}, "Te": {"O": {"number": 3.967, "median_distance_angstrom": 1.93}}, "Ti": {"O": {"number": 5.392, "median_distance_angstrom": 1.924}}}, "spectrum": {"note": "Near and below the gap it includes the defect states that so fast a quench leaves.", "photon_energy_ev": [2.9, 3.4, 3.9, 4.4, 4.9, 5.4, 5.9, 6.4, 6.9], "epsilon_2": [0.0, 0.0, 0.046, 0.787, 2.396, 3.913, 5.059, 5.274, 5.289]}, "notes_on_the_results": {"remarks": ["HSE06's highest filled and lowest empty levels at Γ, which may be a defect's, lie 3.90, 3.87, 3.99, 3.85 eV apart in the cells. It puts the six levels on each side of the gap 1.10 eV further apart, on average, than r²SCAN does.", "Tauc's line is fitted to the cells' mean r²SCAN spectrum of independent electrons, raised by that much, where α is 30,000 to 200,000 cm⁻¹. α first reaches 10,000 cm⁻¹ at 4.10 eV and 100,000 cm⁻¹ at 4.55 eV.", "The cells' own indices are 2.171, 2.189, 2.150, 2.154, and those cells' mean density is 4.318 g/cm³."]}, "run_times": ["melt and quench on the learned potential PET-MAD-S 1.6, 6 runs (96 to 101 atoms): 4,195 to 7,969 s each on 4 vCPUs (AMD EPYC, Intel Xeon).", "r²SCAN+rVV10 relaxation in VASP, 6 runs (96 to 101 atoms): 754 to 5,661 s each on 16 vCPUs (AMD EPYC, Intel Xeon).", "r²SCAN response to a field in VASP, 4 runs (96 to 101 atoms): 793 to 1,980 s each on 16 vCPUs (AMD EPYC, Intel Xeon).", "r²SCAN+rVV10 force constants in VASP, 4 runs (96 to 101 atoms): 547 to 1,078 s each on 16 vCPUs (AMD EPYC, Intel Xeon).", "r²SCAN+rVV10 elastic constants in VASP, 6 runs (96 to 101 atoms): 702 to 1,360 s each on 16 vCPUs (AMD EPYC, Intel Xeon).", "HSE06 levels in VASP, 4 runs (96 to 101 atoms): 218 to 634 s each on 16 vCPUs (AMD EPYC, Intel Xeon).", "r²SCAN optical spectrum in VASP, 4 runs (96 to 101 atoms): 482 to 919 s each on 16 vCPUs (AMD EPYC, Intel Xeon)."]}